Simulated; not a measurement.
{"formula": "Cu2HgGeTe3S", "space_group": "Cm", "property": "Seebeck coefficient against doping and temperature", "of": {"carriers": "electrons"}, "method": {"name": "Boltzmann equation at a constant relaxation time, on r²SCAN's bands with spin–orbit coupling and without rVV10", "program": "The DFT code and BoltzTraP2 26.3.1", "known_error": "In our tests on six undoped semimetals at 300 K, it had the wrong sign in four, and missed the measured coefficients by 9 to 177 μV/K. In later tests with the DFT code on ScAs and WSi₂, whose bands overlap by over 1 eV, it had the right signs, and missed their small coefficients by up to 7 μV/K. Our only test on a doped crystal whose bands overlap by over 0.1 eV in r²SCAN was Cu₃SbSe₄, which is really a semiconductor, and there it missed measured coefficients by up to 340 μV/K."}, "notes": ["BoltzTraP2 interpolated the bands from 727 k-points that symmetry leaves distinct, and misses further points near the edges by about 3 meV.", "Each mass is that of one parabolic band with as many electrons and the same conductivity or Seebeck coefficient. Those are of the electrons alone, and count the undoped crystal's own among them.", "The values without an axis are for grains of all orientations side by side. In so low a symmetry the axes are the conductivity's principal ones, which are found anew at each doping and temperature.", "While one sign of carrier conducts, the coefficient depends on how the relaxation time changes with energy, and not on its length. The second set of values has scattering in proportion to the density of states, which in doped crystals missed measurements by more, nearly always falling short, and sometimes had the wrong sign. Among undoped semimetals it had the measured sign in CoSi, NbP, NbAs, TaAs and ScAs, but on r²SCAN's bands not in Fe₂VAl.", "Doping only moves the Fermi level in the static crystal's bands, which is crude at 10²¹ per cm³. Phonon drag and polarons are left out, and whether the crystal can be so doped or so heated isn't calculated.", "The remaining notes are on the crystal's structure and ground state.", "r²SCAN+rVV10 puts Cu's and Ag's filled d levels too high, so such a compound's gap is typically 0.6 to 1.1 eV too narrow, and can close."], "caution": "Some of these results are doubtful; see the notes after them.", "values": {"net_doping_per_cm3": [1e+18, 1e+19, 1e+20, 1e+21], "seebeck_coefficient_microvolt_per_K": {"300 K": [5, -6, -44, null], "600 K": [-9, -22, -80, null], "900 K": [-23, -32, -92, null]}, "seebeck_coefficient_with_scattering_by_density_of_states_microvolt_per_K": {"300 K": [-62, -60, 1, null], "600 K": [-65, -61, -15, null], "900 K": [-59, -57, -30, null]}, "seebeck_coefficient_by_axis_microvolt_per_K": {"best conducting": {"300 K": [39, 20, -45, null], "600 K": [26, 6, -81, null], "900 K": [6, -8, -93, null]}, "second": {"300 K": [-16, -22, -41, null], "600 K": [-32, -41, -77, null], "900 K": [-42, -50, -94, null]}, "third": {"300 K": [-20, -22, -48, null], "600 K": [-34, -40, -82, null], "900 K": [-41, -47, -86, null]}}, "conductivity_over_relaxation_time_1e18_per_ohm_m_s": {"300 K": [4.2, 4.2, 11, null], "600 K": [5.7, 5.8, 11, null], "900 K": [8.2, 8.4, 12, null]}, "conductivity_over_relaxation_time_by_axis_1e18_per_ohm_m_s": {"best conducting": {"300 K": [5.1, 4.8, 12, null], "600 K": [6.9, 6.8, 12, null], "900 K": [9.8, 9.9, 13, null]}, "second": {"300 K": [4.5, 4.6, 11, null], "600 K": [5.8, 6.0, 11, null], "900 K": [8.2, 8.3, 12, null]}, "third": {"300 K": [3.0, 3.1, 8.5, null], "600 K": [4.4, 4.5, 8.6, null], "900 K": [6.7, 6.9, 9.7, null]}}, "undoped_seebeck_coefficient_microvolt_per_K": {"300 K": 7, "600 K": -8, "900 K": -22}, "undoped_seebeck_coefficient_with_scattering_by_density_of_states_microvolt_per_K": {"300 K": -62, "600 K": -65, "900 K": -59}, "undoped_seebeck_coefficient_by_axis_microvolt_per_K": {"best conducting": {"300 K": 40, "600 K": 28, "900 K": 7}, "second": {"300 K": -15, "600 K": -31, "900 K": -41}, "third": {"300 K": -19, "600 K": -33, "900 K": -41}}, "undoped_conductivity_over_relaxation_time_1e18_per_ohm_m_s": {"300 K": 4.2, "600 K": 5.7, "900 K": 8.2}, "undoped_conductivity_over_relaxation_time_by_axis_1e18_per_ohm_m_s": {"best conducting": {"300 K": 5.1, "600 K": 6.9, "900 K": 9.8}, "second": {"300 K": 4.4, "600 K": 5.8, "900 K": 8.1}, "third": {"300 K": 3.0, "600 K": 4.4, "900 K": 6.7}}, "undoped_carriers_of_each_sign_per_cm3": {"300 K": 1.9e+19, "600 K": 3.1e+19, "900 K": 5.3e+19}, "fermi_level_above_the_conduction_band_bottom_eV": {"300 K": [0.15, 0.17, 0.34, null], "600 K": [0.18, 0.19, 0.33, null], "900 K": [0.2, 0.21, 0.31, null]}, "conductivity_mass_in_electron_masses": {"300 K": [0.2, 0.21, 0.26, null], "600 K": [0.23, 0.23, 0.27, null], "900 K": [0.26, 0.26, 0.29, null]}, "seebeck_mass_in_electron_masses": {"300 K": [0.17, 0.18, 0.32, null], "600 K": [0.22, 0.23, 0.33, null], "900 K": [0.29, 0.3, 0.36, null]}, "highest_power_factor_over_relaxation_time_1e10_W_per_m_K2_s": {"300 K": 2.7, "600 K": 9.6, "900 K": 18}, "doping_at_that_power_factor_per_cm3": {"300 K": 2e+20, "600 K": 3e+20, "900 K": 3e+20}, "seebeck_coefficient_at_that_power_factor_microvolt_per_K": {"300 K": -36, "600 K": -64, "900 K": -82}, "overlap_of_these_bands_eV": 0.21}, "structure": {"cell": {"a": 8.453, "b": 8.495, "c": 7.092, "beta": 125.67}, "sites": [["Cu", "4b", 0, 0.2237, 0], ["Hg", "2a", 0.4859, 0, 0.4676], ["Ge", "2a", 0.0084, 0, 0.462], ["Te", "2a", 0.6251, 0, 0.1884], ["Te", "4b", 0.1319, 0.2347, 0.7537], ["S", "2a", 0.0987, 0, 0.2137]], "relaxed_in": "r²SCAN+rVV10", "starting_structure": "a calculated one from the Open Quantum Materials Database"}, "ground_state": {"method": "r²SCAN+rVV10", "program": "dft", "energy_above_hull_meV_per_atom": 36, "magnetic_order": "none"}, "notes_on_the_results": {"notes": ["The undoped crystal's own electrons and holes change the coefficient by 10 μV/K or more up to 10¹⁹ per cm³ at 300 K, up to 10¹⁹ at 600 K and up to 10²⁰ at 900 K, and the second set's often at heavier doping and lower temperature too. Those values, of which some even have their sign reversed, hang on the overlap, and on giving electrons and holes the same relaxation time. r²SCAN can close a real gap. HSE06 gives these bands a gap of 0.27 eV.", "The bands have an overlap of 0.21 eV, against an overlap of 0.13 eV without spin–orbit coupling. A narrow gap or an overlap can change much with the method, and these results with it.", "Within 0.3 eV of their bottom, the conduction bands have minima at the zone-boundary point k = (1, 0, −0.5) (one valley) and at Γ (one valley, 0.23 eV higher). Here k is in the reciprocal axes of the conventional cell. Valleys with a barrier of under 15 meV between them count as one.", "If the real crystal has a gap, even HSE06 may leave it too narrow or closed, since the structure was relaxed without one, which can move the bonds that set it.", "The undoped values hang on the overlap, and the coefficient above all on the assumption that electrons and holes have the same relaxation time. At 300 K the two sets disagree even in its sign, so the bands alone don't settle it.", "A null Seebeck coefficient at one doping is where the Fermi level would lie over 0.5 eV beyond the overlap, which wasn't calculated.", "The highest power factor is sought among the dopings of 10¹⁷ to 10²¹ per cm³ that give the coefficient the carriers' own sign, and leave the Fermi level within 0.5 eV of the overlap. At 300, 600 and 900 K its coefficient is under 100 μV/K in size, so the carriers' own conduction of heat would leave a poor thermoelectric."]}, "run_times": {"this_property": ["r²SCAN single point, 2 runs (8 atoms): 11 s (48 k-points) and 28 s (420 k-points) on 4 vCPUs.", "r²SCAN single point with band energies, 3 runs (8 atoms, 245 k-points): from 20 s (bands at 15 k-points) to 2.5 min (bands at 294 k-points) on 4 vCPUs, summing to 3.5 min.", "r²SCAN+SOC single point with band energies, 4 runs (8 atoms, 245 k-points): from 45 s (bands at 63 k-points) to 97 s (bands at 265 k-points) on 16 vCPUs (AMD EPYC), summing to 5.2 min.", "BoltzTraP2, band interpolation and Boltzmann transport (8 atoms, 12 bands, 727 irreducible k-points): 31 s on 4 vCPUs (AMD EPYC).", "BoltzTraP2, band interpolation and search for valleys (8 atoms, 12 bands, 727 irreducible k-points): 29 s on 4 vCPUs (AMD EPYC).", "Together these used 1.7 vCPU-hours."]}}